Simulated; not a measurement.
{"formula": "Cu5O2(AsO4)2", "space_group": "P-1", "property": "surface energy and band edges", "of": {"face": "(0 0 1)", "termination": "Cu, with O at 0.10 Å beneath it as cut"}, "method": {"name": "r²SCAN on a slab, with HSE06 for the band edges that are marked so", "program": "dft", "known_error": "Magnets with a gap are untested, and on ten faces of other crystals ionisation energies were on average 0.8 eV too low in r²SCAN and 0.4 eV off in HSE06, and up to 1.7 and 1.1 too low."}, "notes": ["The slab was started in the crystal's magnetic order, and no other was tried at the face.", "The moments are sizes, for each element's outermost atoms, however deep those lie. Each is within a sphere whose radius is about 0.4 of its atom's shortest bond, so a change in that bond at the face changes the value by that alone.", "The cut breaks 18.8 Cu–O (1.94 to 2.49 Å) bonds per nm², for the two new faces together.", "The slab's atoms weren't shaken in DFT, so any distortion that orders the orbitals at the face may have been missed. In our tests with a U on six faces whose ions have a choice of orbitals, shaking lowered two surface energies, by 12 and 23%.", "The slab is bare and stoichiometric. A learned potential (PET-OMat) chose its cut and starting positions, from which r²SCAN relaxed it, with its middle held. A reconstruction may have been missed.", "The remaining notes are on the crystal's structure and ground state.", "r²SCAN can choose the wrong magnetic order, or give one to a crystal that really has none."], "caution": "The crystal's structure or ground state is in some doubt; see the notes after the results.", "structure": {"cell": {"a": 5.133, "b": 6.236, "c": 6.3, "alpha": 100.51, "beta": 96.12, "gamma": 95.13}, "sites": [["Cu", "1a", 0, 0, 0], ["Cu", "2i", 0.1396, 0.6632, 0.2206], ["Cu", "2i", 0.2586, 0.1238, 0.5563], ["As", "2i", 0.4088, 0.6636, 0.7716], ["O", "2i", 0.0174, 0.9424, 0.2849], ["O", "2i", 0.1962, 0.436, 0.6655], ["O", "2i", 0.2838, 0.3902, 0.1508], ["O", "2i", 0.2924, 0.8079, 0.9912], ["O", "2i", 0.4215, 0.8164, 0.5723]], "relaxed_in": "r²SCAN", "starting_structure": "a calculated one from the Materials Project", "slab": {"atoms": 102, "thickness_A": 18.4, "surface_cell": {"a": 7.71, "b": 8.42, "gamma": 78.9}}}, "values": {"surface_energy_J_per_m2": 0.67, "ionisation_energy_eV": 6.24, "electron_affinity_eV": 5.48, "ionisation_energy_hse06_eV": 7.37, "electron_affinity_hse06_eV": 4.29, "gap_at_face_eV": 0.76, "tensile_surface_stress_averaged_over_directions_N_per_m": 1.0, "outer_atoms_move_out_from_slab_middle_A": {"Cu": -0.62}, "moment_within_spheres_of_topmost_atoms_μB": {"Cu": 0.54}, "their_moment_within_spheres_in_the_crystal_μB": {"Cu": 0.65}}, "ground_state": {"method": "r²SCAN", "program": "dft", "energy_above_hull_meV_per_atom": 15, "magnetic_order": "antiferromagnetic"}, "notes_on_the_results": {"notes": ["The remaining notes are on the crystal's structure and ground state.", "Without a U, the gap in r²SCAN of a compound with moments on an open d shell can be several times too narrow."]}, "run_times": {"this_property": ["The learned potential PET-OMat, first guess at the structure, which DFT may not use (34 atoms): 15 s on 4 vCPUs (Intel Xeon).", "The learned potential PET-OMat, screening and relaxations of candidate slabs, 5 runs: from 9 s (at most 96 atoms) to 18 min (at most 183 atoms, 12 faces) on 16 vCPUs, summing to 31 min.", "r²SCAN relaxation in a fixed cell, 2 runs (12 k-points, spin-polarised, cell with vacuum): 3.8 min (68 atoms, 8 steps) and 6.1 min (102 atoms, 7 steps) on 16 vCPUs (Intel Xeon).", "r²SCAN single point, 3 runs (spin-polarised): from 44 s (34 atoms, 100 k-points) to 2.7 min (68 atoms, 20 k-points, cell with vacuum) on 16 vCPUs, summing to 4.6 min.", "r²SCAN single point (102 atoms, 20 k-points, spin-polarised, cell with vacuum): 10 s on one H100 GPU.", "r²SCAN single point with band energies, 4 runs (spin-polarised): from 16 s (34 atoms, 24 k-points, bands at 1 k-point) to 15 min (204 atoms, 8 k-points, bands at 17 k-points, cell with vacuum) on 16 vCPUs (AMD EPYC), summing to 24 min.", "HSE06 single point with band energies (34 atoms, 24 k-points, bands at 2 k-points, spin-polarised): 68 s on 32 vCPUs (AMD EPYC).", "r²SCAN single point, 7 runs (spin-polarised): from 35 s (68 atoms, 6 k-points, cell with vacuum) to 6.0 min (204 atoms, 8 k-points, cell with vacuum) on 16 vCPUs (AMD EPYC), summing to 16 min.", "HSE06 single point, 2 runs (68 atoms, 6 k-points, spin-polarised, cell with vacuum): 5.8 to 6.8 min each on 16 vCPUs (AMD EPYC).", "r²SCAN relaxation in a fixed cell, 4 runs (spin-polarised, cell with vacuum): from 1.7 min (102 atoms, 9 k-points, 3 steps) to 5.4 min (204 atoms, 6 k-points, 5 steps) on 16 vCPUs (AMD EPYC), summing to 15 min.", "r²SCAN single point with band energies (34 atoms, 60 k-points, bands at 1 k-point, spin-polarised): 28 s on 16 vCPUs (Intel Xeon).", "Together these used 31 vCPU-hours and 10 s of an H100.", "These runs were for 3 cuts of its faces together."]}}